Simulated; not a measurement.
{"stack_from_the_bottom_up": "Al3Zr(114) | about 7.5 F atoms per nm² | Al3Zr(114)", "subject": "The electrical resistance and the adhesion of a join that holds foreign atoms, such as an etch, a precursor or the air leaves, as at the floor of a via in a chip's wiring.", "series": ["Conductors on both sides of about 7.5 F atoms per nm² (what changes is the conductor)", "About 7.5 foreign atoms per nm² between two crystals of Al3Zr(114) (what changes is their element)"], "method": {"structure": "Plane-wave PAW r²SCAN in our DFT code, at 0 K, with a smooth cutoff centred on 570 eV and no spin–orbit coupling. The slab has 165 atoms and 117 Å², with vacuum beyond it and a dipole correction. Its crystals share one plane lattice, at which each bulk was relaxed along the normal. Each lead's outer planes keep that bulk's spacing, and the upper ones move as one block. The rest was relaxed with 8 k-points in the plane and 0.2 eV of Gaussian smearing, without spin.", "search": "The learned potentials PET-MAD-XS and PET-MAD proposed forms, in 2,070 relaxations and short anneals. Those varied each crystal's translation and twin, the foreign atoms' places, those of a compound's unlike atoms, and the number of each lead's atoms at its face (by whole formula units), which come from or go to its bulk. 3 of 4 independent searches ended within 0.01 J/m² of PET-MAD's lowest. r²SCAN relaxed 12 forms, and the lowest that kept both leads' crystals whole is given. The faces, their orientation and the repeat were chosen, and the foreign atoms were kept at the join and from forming a gas's molecules, so their loss wasn't tried.", "resistance": "Landauer transmission at zero bias between two semi-infinite perfect crystals, from plane-wave PAW DFT in our DFT code, in r²SCAN, PBEsol and LAK (the meta-GGA of Lebeda, Aschebrock and Kümmel), all on one structure. The junction's potential comes from a slab of 293 atoms, with about 15 Å or more of each crystal, k-points that span 38 Å or more, a Gaussian smearing of 0.1 eV and no search for lower electronic states. Each crystal's potential comes from a bulk run of its own. The plane waves fade out smoothly around 570 eV in r²SCAN, 510 eV in PBEsol and 570 eV in LAK. The conductance per area, G, is averaged over the electrons' energies at 300 K, with the atoms at rest, and is summed over 52 inequivalent k-points in r²SCAN, on a fixed mesh of 10×10. With G₁ and G₂ the perfect crystals' ballistic conductances, the specific resistance is 1/G − (1/G₁ + 1/G₂)/2, a formula that takes the arriving electrons' directions to be randomised. 1 fΩ m² is 10⁻¹⁵ Ω m².", "adhesion": "The work of separation is the least that was found for a cut at the join, with the foreign atoms free to take any place on either face, so a fast crack may need more. The leads' atoms only relax after each such move, though that can rebuild a face. None comes from or goes to the bulk on parting, so the faces keep any vacancies of the join. The potentials relaxed 1,057 partings, and r²SCAN their best 6. Those came from two independent searches, whose works differed by 0.03 J/m² (1.7%). They tried other places for the foreign atoms only in cuts that ran among them or within about a plane of the nearest, though then from any depth, and only relaxed the other cuts. Each half keeps the stack's plane lattice, and was shaken and relaxed by r²SCAN, with no other search for reconstructions. The energies are single points with 16 k-points and 0.15 eV of smearing, extrapolated to none, each with a search for lower electronic states, which tries other magnetic orders in r²SCAN only. PBEsol and RPBE use r²SCAN's structures, scaled evenly to their own mean volume of the two leads."}, "checks_and_errors": {"resistance": "This method missed its lab check. On sharp joins of 27 pairs of elemental metals, the main method differed from the resistances measured in cold, mostly sputtered multilayers by a factor of 1.8 on average, with 16 too high, and several off by over threefold. A magnet counted by a quarter of the sum of its two spins' resistances. Without the 4 pairs that mix most in those samples the mean factor was 1.6. Where two pairs' measurements differ by over 75%, it ordered them rightly 83% of the time. Through a layer of h-BN it was many orders of magnitude under the one measurement, whose transferred sheet may not have been in clean contact. We found no usable measurement for a conducting liner, a residue or a compound's join. As a second code, SIESTA with TBtrans repeated 88 of our smaller junctions in PBEsol, on the same structures and by the same formula. Of those, 53 had a liner or residue, and 81 were drawn at random. It gave no result on 2 more. It hadn't finished 2 more. Our DFT code's whole resistance differed from SIESTA's by a median 1.9%, and by at most 17%.", "adhesion": "Works of adhesion missed our lab check, on 12 similar pairs, nearly all with Cu. Clean cells at 0 K differed from the measurements, most of which were made hot, by 99% of their size on average (10 too high).", "our_tests_of_these_stacks": "In 12 stacks, longer leads with refined k-points moved the resistance by under 4%, but by 9% through graphene. In eight, denser k-points moved the work by under 1%. The structure is far less sure. Nearly tied forms have differed twofold in resistance. In ten such joins a repeat of 1.6 to 2 times the area, with nearly the same amount, changed the resistance by a median 11% and by up to 33%. It changed the work by a median 11% and by up to 43%, except that the weakest join's doubled. Those changes include any misses of the searches. In 12 drawn at random, a search of twice the effort from another seed ended over 0.01 J/m² lower twice and higher twice, by up to 0.09 J/m² (about 4% of a typical work). ", "limits": "A join with foreign atoms is in the lowest form that was found with the conductors' faces free to rearrange, and not as a process would leave it. Leads of one conductor are aligned or twinned, so their clean join has no ordinary grain boundary and little or no resistance, whereas two conductors' has its own. The repeat is too small for wide islands. Semilocal functionals can make an oxide or a halide conduct too well."}, "layers_in_r²SCAN": {"lower Al3Zr": {"crystal": "D023", "surface_cells": 2, "principal_strains_in_the_plane_percent": [0.0, 0.0], "strain_along_the_normal_percent": 0.0}, "F": {"atoms": {"F": 9}, "atoms_per_nm2": 7.7, "range_of_their_heights_A": 4.15}, "upper Al3Zr": {"crystal": "D023", "surface_cells": 2, "principal_strains_in_the_plane_percent": [0.0, 0.0], "strain_along_the_normal_percent": 0.0, "least_angle_between_its_closest_rows_and_those_of_the_crystal_below_deg": 0, "orientation": "the lower lead's"}, "the_conductor's_atoms_at_the_join_beyond_two_perfect_faces": -4}, "resistance": {"by_method": {"r²SCAN": {"specific_resistance_fOhm_m2": 2.89, "conductance_per_fOhm_m2": 0.1813, "perfect_crystal's_ballistic_conductance_per_fOhm_m2": 0.381, "percent_of_channels_reflected": 52.4, "change_in_the_resistance_on_every_other_k_point_percent": -3.7}, "PBEsol": {"specific_resistance_fOhm_m2": 2.84, "conductance_per_fOhm_m2": 0.1845, "perfect_crystal's_ballistic_conductance_per_fOhm_m2": 0.387, "percent_of_channels_reflected": 52.3, "change_in_the_resistance_on_every_other_k_point_percent": -4.4}, "LAK": {"specific_resistance_fOhm_m2": 2.9, "conductance_per_fOhm_m2": 0.1808, "perfect_crystal's_ballistic_conductance_per_fOhm_m2": 0.38, "percent_of_channels_reflected": 52.5, "change_in_the_resistance_on_every_other_k_point_percent": -4.8}}, "range_across_methods_as_percent_of_their_mean": 2.3, "what_it_adds_to_a_via_of_10_by_10_nm_in_r²SCAN_ohm": 28.9}, "adhesion": {"the weakest cut": {"work_of_separation_J_m2": {"r²SCAN": 1.57, "PBEsol": 1.6, "RPBE": 1.01}, "F_atoms_on_each_half": {"lower": 6, "upper": 3}, "outer_layers_of_each_relaxed_half_ending_at_its_face": {"lower": "12 Al + 4 Zr / 10 Al + 3 Zr / 6 F", "upper": "12 Al + 4 Zr / 11 Al + 4 Zr / 3 F (over 0.6 Å)"}, "work_functions_of_the_parted_faces_in_r²SCAN_eV": {"lower half": 4.34, "upper half": 4.51}}}, "other_low_forms": [{"r²SCAN_energy_over_the_given_form_J_m2": 0.012, "r²SCAN_specific_resistance_fOhm_m2": 3.34}, {"r²SCAN_energy_over_the_given_form_J_m2": 0.024, "r²SCAN_specific_resistance_fOhm_m2": 2.99}], "with_copper_for_comparison": {"Cu(111) | about 7.5 F atoms per nm² | Cu(111)": {"specific_resistance_fOhm_m2": {"r²SCAN": 1.11, "PBEsol": 1.05, "LAK": 1.14}, "work_of_separation_J_m2": {"r²SCAN": 1.47, "PBEsol": 1.47, "RPBE": 0.62}, "notes": ["On parting, 1 Cu of the leads moved by over 1 Å (up to 2.7), and the work includes whatever that rebuilding gains."]}}, "bonds_and_charges_in_r²SCAN": {"F": {"its_atoms": {"F": {"atoms": 9}}, "their_neighbours": {"F-F": {"shortest_A": 2.29}, "F-Al": {"shortest_A": 1.72, "within_2.14_A": {"for_each_atom": 1.7, "mean_A": 1.84}}, "F-Zr": {"shortest_A": 2.11, "within_2.42_A": {"for_each_atom": 0.7, "mean_A": 2.18}}}, "the_leads'_atoms_within_its_range_of_heights": {"Zr": {"atoms": 7}, "Al": {"atoms": 21}}, "the_leads'_atoms_that_it_touches_beyond_that_range": {"Al": {"atoms": 2}, "Zr": {"atoms": 2}}}, "the leads' deeper relaxed planes": {"lower Al3Zr": {"Zr": {"atoms": 7}, "Al": {"atoms": 22}}, "upper Al3Zr": {"Zr": {"atoms": 7}, "Al": {"atoms": 24}}}}, "notes": ["From the bottom up, the repeat's layers of atoms around the F are 12 Al + 4 Zr / 12 Al + 4 Zr / 1 F / 11 Al + 4 F + 3 Zr (over 1.3 Å) / 10 Al + 4 F + 4 Zr (over 1.6 Å) / 12 Al + 4 Zr / 12 Al + 4 Zr, with 2.4, 1.3, 1.2, 2.3, 2.5 and 2.4 Å between their mean heights. The plane there that the fewest bonds between the leads' atoms cross has 69% as many as in the lower crystal, counting a bond as fading from 2.92 to 3.26 Å.", "On parting, 1 Al of the leads moved by over 1 Å (up to 2.3), and the work includes whatever that rebuilding gains."], "structure": {"about": "The relaxed slab. Its first 32 atoms and its next 32 are perfect crystal, which the lower and the upper lead continue.", "cell_A": [[10.6865, 0.0, 0.0], [2.9968, 10.9143, 0.0], [0.0, 0.0, 35.0]], "atoms_A": [["Zr", 10.237, 3.058, 8.983], ["Zr", 11.735, 8.515, 8.983], ["Al", 5.348, 4.4, 8.929], ["Al", 6.846, 9.857, 8.929], ["Al", 1.747, 0.988, 8.924], ["Al", 3.245, 6.445, 8.924], ["Al", 2.496, 3.716, 8.924], ["Al", 3.994, 9.173, 8.924], ["Al", 7.465, 2.352, 8.924], ["Al", 8.963, 7.809, 8.924], ["Al", 8.214, 5.08, 8.924], ["Al", 9.712, 10.538, 8.924], ["Al", 9.581, 0.303, 8.919], ["Al", 11.08, 5.761, 8.919], ["Zr", 4.693, 1.646, 8.865], ["Zr", 6.191, 7.103, 8.865], ["Zr", 9.487, 6.198, 6.619], ["Zr", 7.989, 0.741, 6.619], ["Al", 4.599, 7.54, 6.564], ["Al", 3.1, 2.083, 6.564], ["Al", 11.684, 4.128, 6.559], ["Al", 13.183, 9.585, 6.559], ["Al", 12.433, 6.856, 6.559], ["Al", 10.935, 1.399, 6.559], ["Al", 6.716, 5.492, 6.559], ["Al", 5.217, 0.035, 6.559], ["Al", 7.465, 8.22, 6.559], ["Al", 5.966, 2.763, 6.559], ["Al", 8.832, 3.443, 6.555], ["Al", 10.331, 8.901, 6.555], ["Zr", 3.944, 4.786, 6.5], ["Zr", 5.442, 10.243, 6.5], ["Zr", 5.472, 1.379, 25.645], ["Zr", 6.971, 6.836, 25.645], ["Al", 10.361, 0.036, 25.699], ["Al", 11.859, 5.494, 25.699], ["Al", 8.993, 4.813, 25.704], ["Al", 10.492, 10.27, 25.704], ["Al", 8.244, 2.085, 25.704], ["Al", 9.743, 7.542, 25.704], ["Al", 3.276, 3.449, 25.704], ["Al", 4.774, 8.906, 25.704], ["Al", 2.526, 0.72, 25.704], ["Al", 4.025, 6.178, 25.704], ["Al", 6.128, 4.133, 25.709], ["Al", 7.626, 9.59, 25.709], ["Zr", 11.016, 2.791, 25.763], ["Zr", 12.515, 8.248, 25.763], ["Zr", 9.218, 9.153, 28.009], ["Zr", 7.72, 3.696, 28.009], ["Al", 3.42, 7.811, 28.064], ["Al", 1.922, 2.354, 28.064], ["Al", 9.743, 1.673, 28.069], ["Al", 11.241, 7.13, 28.069], ["Al", 11.99, 9.859, 28.069], ["Al", 10.492, 4.402, 28.069], ["Al", 4.025, 0.309, 28.069], ["Al", 5.523, 5.766, 28.069], ["Al", 6.272, 8.495, 28.069], ["Al", 4.774, 3.038, 28.069], ["Al", 6.877, 0.993, 28.073], ["Al", 8.375, 6.45, 28.073], ["Zr", 4.076, 10.565, 28.128], ["Zr", 2.577, 5.108, 28.128], ["Zr", 4.835, 4.531, 16.195], ["Zr", 6.305, 10.031, 16.059], ["Al", 2.068, 3.877, 16.141], ["Al", 9.322, 0.395, 15.99], ["Al", 7.093, 2.547, 16.114], ["Al", 10.14, 7.373, 16.538], ["Al", 4.167, 1.802, 16.139], ["Al", 3.52, 9.256, 16.068], ["Al", 2.921, 6.63, 16.163], ["Al", 1.338, 1.133, 16.111], ["Al", 5.75, 7.235, 16.081], ["Zr", 10.043, 3.111, 16.07], ["Zr", 4.093, 7.686, 13.732], ["Zr", 2.566, 2.254, 13.766], ["Al", 10.079, 9.095, 13.515], ["Al", 8.413, 3.583, 13.726], ["Al", 6.292, 5.613, 13.7], ["Al", 4.707, 0.204, 13.552], ["Al", 6.894, 8.345, 13.544], ["Al", 5.527, 2.9, 13.71], ["Al", 12.061, 7.037, 13.617], ["Al", 10.507, 1.535, 13.708], ["Al", 12.726, 9.668, 13.742], ["Al", 11.221, 4.25, 13.687], ["Al", 3.446, 4.946, 13.705], ["Al", 4.872, 10.405, 13.679], ["Zr", 9.157, 6.254, 13.438], ["Zr", 7.735, 0.854, 13.61], ["Zr", 3.3, 10.838, 11.382], ["Zr", 1.827, 5.357, 11.386], ["Al", 6.082, 1.271, 11.311], ["Al", 7.554, 6.717, 11.261], ["Al", 5.483, 8.767, 11.259], ["Al", 4.02, 3.3, 11.296], ["Al", 3.242, 0.589, 11.27], ["Al", 4.77, 6.012, 11.293], ["Al", 11.245, 10.159, 11.255], ["Al", 9.751, 4.644, 11.266], ["Al", 9.002, 1.949, 11.301], ["Al", 10.502, 7.395, 11.289], ["Al", 2.699, 8.066, 11.256], ["Al", 1.169, 2.618, 11.28], ["Zr", 8.461, 9.404, 11.222], ["Zr", 6.979, 3.954, 11.246], ["Zr", 3.172, 10.858, 18.457], ["Zr", 1.748, 5.369, 18.612], ["Al", 4.472, 6.04, 18.591], ["Al", 3.654, 3.352, 18.529], ["Al", 5.278, 8.832, 18.495], ["Al", 2.953, 0.606, 18.497], ["Al", 8.644, 1.966, 18.582], ["Al", 9.283, 4.525, 18.688], ["Al", 11.253, 9.967, 18.358], ["Al", 0.79, 2.73, 18.527], ["Al", 2.665, 8.094, 18.441], ["Zr", 5.653, 1.415, 18.61], ["Zr", 3.988, 7.668, 20.898], ["Zr", 2.456, 2.209, 20.853], ["Al", 8.862, 6.306, 20.909], ["Al", 7.348, 0.83, 20.88], ["Al", 4.497, 0.162, 20.893], ["Al", 5.963, 5.642, 20.969], ["Al", 6.768, 8.367, 20.896], ["Al", 5.193, 2.92, 20.959], ["Al", 12.493, 9.77, 21.027], ["Al", 10.94, 4.286, 20.967], ["Al", 11.772, 6.987, 21.101], ["Al", 10.191, 1.576, 20.955], ["Al", 4.585, 10.437, 20.94], ["Al", 3.113, 4.963, 21.015], ["Zr", 9.527, 9.057, 21.094], ["Zr", 7.95, 3.598, 21.048], ["Zr", 4.723, 4.516, 23.27], ["Zr", 6.218, 9.974, 23.226], ["Al", 9.618, 3.175, 23.319], ["Al", 11.113, 8.637, 23.359], ["Al", 8.217, 7.949, 23.352], ["Al", 6.712, 2.486, 23.329], ["Al", 7.476, 5.237, 23.331], ["Al", 8.969, 10.701, 23.342], ["Al", 2.529, 6.591, 23.377], ["Al", 1.015, 1.139, 23.337], ["Al", 1.76, 3.857, 23.343], ["Al", 3.267, 9.324, 23.353], ["Al", 5.378, 7.276, 23.345], ["Al", 3.854, 1.814, 23.344], ["Zr", 10.245, 5.931, 23.414], ["Zr", 8.744, 0.491, 23.397], ["F", 10.77, 6.504, 17.881], ["F", 10.198, 8.776, 19.092], ["F", 9.345, 5.914, 15.834], ["F", 8.353, 9.526, 16.196], ["F", 10.981, 8.864, 16.824], ["F", 9.708, 10.658, 17.649], ["F", 8.714, 7.663, 17.474], ["F", 9.573, 8.031, 14.946], ["F", 11.63, 6.867, 15.557], ["Al", 7.656, 5.07, 16.12], ["Al", 6.479, 4.038, 18.583], ["Al", 6.231, 0.08, 15.813], ["Zr", 7.191, 6.722, 18.618]]}, "run_times": ["r²SCAN relaxation of a bulk crystal, in our DFT code (8 atoms): 97 s on 16 vCPUs (Intel Xeon).", "r²SCAN relaxation of the bulk crystals on their common plane lattice, in our DFT code (8 atoms): 476 s on 16 vCPUs (Intel Xeon).", "search for the stack's forms with the learned potentials PET-MAD-XS and PET-MAD, 4 runs (161 to 165 atoms): 4,433 to 7,862 s each on 16 vCPUs (AMD EPYC, Intel Xeon).", "r²SCAN relaxation of the stack, in our DFT code, 12 runs (161 to 165 atoms): 21 to 40 s each on one H100.", "r²SCAN single point of a strained bulk crystal, in our DFT code (8 atoms): 417 s on 16 vCPUs (Intel Xeon).", "r²SCAN single point, in our DFT code, 3 runs (165 atoms): 60 to 86 s each on one H100.", "search for the weakest cut with the learned potentials PET-MAD-XS and PET-MAD, 2 runs (165 atoms): 642 to 744 s each on 16 vCPUs (AMD EPYC).", "r²SCAN relaxation of one of the parted halves, in our DFT code, 12 runs (79 to 86 atoms): 112 to 625 s each on 16 vCPUs (AMD EPYC, AMD EPYC 9R45, Intel Xeon, Intel Xeon 6975P-C).", "r²SCAN single point, in our DFT code, 2 runs (82 to 83 atoms): 495 to 3,729 s each on 16 vCPUs (AMD EPYC, Intel Xeon).", "PBEsol relaxation of a bulk crystal, in our DFT code (8 atoms): 47 s on 16 vCPUs (AMD EPYC).", "PBEsol single point, in our DFT code, 2 runs (82 to 83 atoms): 961 to 1,718 s each on 16 vCPUs (Intel Xeon).", "RPBE relaxation of a bulk crystal, in our DFT code (8 atoms): 121 s on 16 vCPUs (Intel Xeon).", "RPBE single point, in our DFT code, 2 runs (82 to 83 atoms): 240 to 984 s each on 16 vCPUs (AMD EPYC, Intel Xeon).", "PBEsol single point, in our DFT code (165 atoms): 32 s on one H100.", "RPBE single point, in our DFT code (165 atoms): 34 s on one H100.", "r²SCAN transmission in our DFT code, 3 runs (293 atoms): 189 to 200 s each on one H100.", "PBEsol transmission in our DFT code (293 atoms): 159 s on one H100.", "LAK transmission in our DFT code (293 atoms): 202 s on one H100."]}